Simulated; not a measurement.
{"formula": "ZrTi2Nb2", "space_group": "P2/c", "property": "orbital make-up of the electronic states", "method": {"name": "r²SCAN, with Löwdin's projections of the states", "program": "our DFT code", "known_error": "In our tests on 61 crystals, our DFT code and VASP agreed within 0.05 eV on a centre and 1 point on a share nine times in ten, but another choice of orbitals often changes a share by 10 to 60% of itself, and typically moves a centre by 0.1 eV, or by 0.3 for an early metal's d and 0.7 for a metal's p."}, "notes": ["Our DFT code projects the states on free atoms' orbitals, made orthogonal by Löwdin's method, and our own script averages over energy, so counts and shares are approximate.", "A shell's centre is the mean energy of the middle 80% of its filled states, over all its element's atoms, and its marks are the means around their 10% and 90% points. Its count includes its share of the bonds, so a formally empty shell has one too.", "Energies are from the Fermi level, and states are counted down to −17 eV. A shell may have gaps between its marks, so its centre is a mean and needn't be a level. Weight in a distant band can pull a mark far out, and the centre too.", "Densities of states are of both spins, and are converged to about 5%, except beside narrow peaks and in dips. Those at the Fermi level are averaged over about 0.1 eV, so beside a steep edge they take in its tail.", "The rest of the states lies in shells that aren't named, such as most elements' outer s, or in no orbital, as between the atoms. Most metals' empty p shells aren't projected on, so their neighbours' counts and shares take in part of that weight."], "caution": "The crystal's structure or ground state is in some doubt; see the notes after the results.", "structure": {"cell": {"a": 5.715, "b": 4.875, "c": 7.83, "beta": 120.99}, "sites": [["Zr", "2e", 0, 0.1968, 0.25], ["Ti", "4g", 0.2118, 0.2976, 0.6625], ["Nb", "4g", 0.3975, 0.2396, 0.0555]], "relaxed_in": "r²SCAN", "starting_structure": "a calculated one from the Alexandria database"}, "values": {"filled_shells": {"Zr 4d": {"electrons_per_atom": 3.2, "centre_eV": -1.57, "lower_mark_eV": -3.0, "upper_mark_eV": -0.3}, "Ti 3d": {"electrons_per_atom": 2.8, "centre_eV": -1.22, "lower_mark_eV": -2.7, "upper_mark_eV": -0.2}, "Nb 4d": {"electrons_per_atom": 4.4, "centre_eV": -1.61, "lower_mark_eV": -2.9, "upper_mark_eV": -0.4}}, "states_at_the_fermi_level_per_eV_per_atom": 1.28, "mean_states_per_eV_per_atom_in_ranges_from_the_fermi_level": {"−1.5 to 0 eV": 1.41, "−0.3 to 0 eV": 1.34, "0 to 0.3 eV": 1.25, "0 to 1.5 eV": 1.04}, "shares_at_the_fermi_level_percent": {"Ti 3d": 44, "Nb 4d": 28, "Zr 4d": 15, "the rest": 12}, "states_at_the_fermi_level_per_eV_per_atom_of_its_element": {"Zr 4d": 0.99, "Ti 3d": 1.43, "Nb 4d": 0.9}}, "ground_state": {"method": "r²SCAN", "program": "our DFT code", "energy_above_hull_meV_per_atom": 92, "magnetic_order": "antiferromagnetic", "kind_of_order_is_decided_in_this_method": false}, "notes_on_the_results": {"notes": ["Within 1.5 eV of the Fermi level the density of states, per eV and atom and averaged over about 0.1 eV, is highest (1.66) at −0.95 eV. Within 1.5 eV of the Fermi level it is lowest (0.65) at +1.20 eV.", "The remaining notes are on the crystal's structure and ground state.", "The crystal's relaxation began in space group C2/m with 5 atoms in the primitive cell, and didn't keep that symmetry.", "The magnetic order is undecided, since the lowest states are too close to rank with confidence. DFT often gives a metal weak moments that the real one lacks, so this one's may not be real."]}, "run_times": {"this_property": ["Our DFT code, r²SCAN single point with density of states (20 atoms, 168 k-points, 840-point k-mesh for the density of states, spin-polarised): 3.4 min on 16 vCPUs (AMD EPYC)."]}}